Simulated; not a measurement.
{"formula": "BaMg2Ir", "space_group": "Cmcm", "property": "optical response and colour of a metal", "method": {"name": "r²SCAN", "program": "dft", "known_error": "In our tests on 21 metals, its reflectance near 633 nm missed the measured one by 4 percentage points in the median, but by 19 to 28 in copper, TiN and AuAl₂, and in an earlier test by 38 in VN."}, "notes": ["The spectrum is that of independent particles, without local fields or spin–orbit coupling. The free electrons' damping isn't calculated, but taken as 0.1 eV. The transitions between bands are smeared by 0.1 eV, and their lifetimes, which would smooth peaks and dips, are left out.", "A reflectance is a flat surface's at normal incidence, and the colour is that of its mirror reflection in daylight. They and ε are means over polarisations. The film is free-standing and has that mean ε, and the sunlight is AM1.5G. The sphere is far smaller than the wavelength, and a value for a range is a mean over photon energy. The dip is the lowest clear local minimum from 390 to 750 nm, and its place is only rough.", "The lowest plasmon is taken as the first energy at which ε₁ rises through zero with an ε₂ under 2, or under 5 if that zero is sharp. The strongest peak of energy loss can lie far higher."], "structure": {"cell": {"a": 4.414, "b": 11.643, "c": 8.114}, "sites": [["Ba", "4c", 0, 0.0471, 0.25], ["Mg", "8f", 0, 0.3186, 0.0656], ["Ir", "4c", 0, 0.7715, 0.25]], "relaxed_in": "r²SCAN", "starting_structure": "a calculated one, made by putting other elements into a structure from the Materials Project or the Crystallography Open Database and relaxing it with the learned potential PET-OMat"}, "values": {"unscreened_plasma_energy_of_free_electrons_eV": 3.67, "least_unscreened_plasma_energy_over_polarisations_eV": 3.15, "polarisation_of_plasmon_and_onset": "along c", "lowest_plasmon_eV": 7.74, "interband_onset_eV": null, "reflectance_percent": {"450 nm": 51, "550 nm": 50, "633 nm": 55, "650 nm": 55}, "permittivity_at_633_nm": {"ε1": -3.8, "ε2": 15}, "dip_in_reflectance": {"wavelength_nm": 480, "reflectance_percent": 49}, "interband_ε2": {"0.5 eV": 27, "0.75 eV": 29, "1 eV": 24, "1.25 eV": 19, "1.5 eV": 22, "2 eV": 14, "3 eV": 10, "5 eV": 3.4}, "plasmonic_quality_−ε1/ε2_at_633_nm": 0.25, "colour_CIELAB": {"L*": 77, "a*": 3, "b*": 0, "C*": 3}, "sunlight_absorbed_by_an_opaque_piece_percent": 45, "daylight_through_a_10_nm_film_percent": 33, "width_of_hyperbolic_range_eV": 0.0, "absorption_of_a_small_sphere_in_water_um2_per_um3": {"400 to 700 nm": 20, "700 to 1350 nm": 6.7}, "mean_interband_ε2_from_800_to_2500_nm": 24}, "ground_state": {"method": "r²SCAN", "program": "dft", "energy_above_hull_meV_per_atom": 18, "magnetic_order": "none"}, "notes_on_the_results": {"notes": ["The free electrons' plasma energy is 3.67 eV (3.6 along a, 3.1 along b and 4.2 along c). The plasmon is given for light polarised along c, where the crystal conducts best. That polarisation's ε₁ first rises through zero at 6.88 eV, but with an ε₂ of 2.0 that is too damped to count as a plasmon. With such a loss a zero counts only if its width is under a fifth of its energy, and this one's width is 5.00 eV. The lowest zero that is sharp, or has little loss, is the plasmon at 7.74 eV. By axis, the lowest plasmons are: 7.82 eV (a zero at 1.06 eV is too damped) along a, none under 8 eV (a zero at 1.16 eV is too damped) along b and 7.74 eV (a zero at 6.88 eV is too damped) along c.", "For light polarised along c, the ε₂ of the transitions between bands is already over 1 at 0.3 eV, the lowest energy that is looked at, so no onset is given. A clear window, in which it stays under 1 just above the plasmon, is looked for only where the plasmon lies under 5 eV.", "At 633 nm, by axis, ε is −4.3 + 20i along a, 0.84 + 12i along b and −8.0 + 13i along c. Depending on the polarisation, it reflects 58% along a, 44% along b and 62% along c, a contrast of 18 points.", "The absorption of a small sphere of it in water has no strong, clear peak between 0.5 and 5 eV, but rises to 116 μm² per μm³ by 5 eV. The sphere's plasmon needs ε₁ near −3.5 and a small ε₂.", "From 1.06 eV to 3.15 eV, ε₁ is negative for one polarisation and positive for another, and that is the widest of several such stretches. But to count as hyperbolic it has to be larger in size than ε₂ in both, and no such range is 0.05 eV wide. Within that stretch it comes nearest at 2.28 eV, where ε is −5.1 + 16i along a, 3.3 + 10i along b and −4.3 + 12i along c."]}, "run_times": {"this_property": ["r²SCAN single point with independent-particle optics (8 atoms, 288 k-points, 78 empty bands): 36 min on 4 vCPUs (AMD EPYC)."]}}